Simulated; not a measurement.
{"formula": "ZnO", "crystal": "ZnO", "space_group": "P6_3mc", "property": "how much a point defect lowers the lattice thermal conductivity", "of": {"defect": "Bi on Zn's site", "site": "2b (0.3333, 0.6667, -0.0003)", "charge": 1, "unpaired_electrons": 0, "guest's_distance_from_that_site_in_r²SCAN_Å": 0.0, "masses_amu": {"Bi": 209.0, "Zn": 65.4}, "1e20_per_cm3_as_percent_of_the_atoms": 0.12}, "series": ["Defects on Zn's site in ZnO, at a charge of +1, as scatterers of heat", "Bi on Zn's site in ZnO, at each charge, as a scatterer of heat", "Bi on Zn's site in different crystals, at a charge of +1, as a scatterer of heat"], "method": {"programs": "VASP 6.6.1 for the forces, phono3py 4.13 for three-phonon scattering and the Boltzmann equation, FourPhonon 1.3 for four-phonon scattering, and our own scripts for the sum over the three lowest branches, isotope scattering (by Tamura's formula), relaxations, force constants and T-matrix", "steps": ["The defect's spin and starting structure were taken from a separate search of ours in VASP, among several structures.", "It was relaxed in r²SCAN in supercells of 72 and 192 sites, and from r²SCAN's structure in HSE06 and in PBEsol in 72, each at that method's own lattice constants, in a uniform background charge. Since one k-point can distort a defect in the small supercell, r²SCAN relaxed it there with 3 symmetric ones, and the force that one alone then leaves was taken out of the other two methods' relaxations. Its distances and stretching constants are given for the large supercell in r²SCAN, and for the small one in the other two.", "In each of those, force constants were calculated for the guest and its first neighbours, and for any far-moved or spin-bearing atoms and their neighbours, by moves of ±0.02 Å, with symmetry used for equivalent atoms. In r²SCAN's small supercell that was done for the nearest 18 atoms, out to about the second neighbours, and every method takes the outer ones' part from there. HSE06 and PBEsol take the change from the small supercell to the large one from r²SCAN. Further out, to about 9 Å, the change in the force constants comes from the defect's strain and the pure crystal's third-order constants.", "Each phonon's rate of scattering is the T-matrix's, which holds to all orders for one defect in an endless crystal (after Mingo and others, 2010). It's averaged over the defect's orientations, multiplied by the concentration, and added to the phonon's other rates. A rate that is given for a frequency is a weighted mean over the phonons within about 12% of it, each scaled to it as the fourth power (or within about 20% and as the square, for the pure crystal's). So near a sharp resonance it can be far from the rate at that very frequency. Mass and bonds interfere, so their separate parts don't add up to the whole. A resonance here is a frequency at which one scattering channel's phase shift rises through an odd multiple of π/2, where that channel scatters as strongly as it can. It may be sharp or very broad, and is counted only if the shift goes on by at least 0.1π before it falls back. The shifts are found with the crystal's spectrum smoothed over about 0.2% of its highest frequency, so a resonance that needs a sharper feature of that spectrum, such as a flat band's edge, isn't counted. In 200 tests on coarser grids of frequencies and wavevectors, 96% gave the same result within 3%. In the others the lowest resonance moved by up to 60%, or was found on only one grid.", "The pure crystal was relaxed in each method, at 0 K and with no thermal expansion. HSE06's was relaxed in r²SCAN with the hybrid's change in the forces and stress added, as found in a supercell of 72 atoms.", "Its harmonic force constants come from moving each atom by ±0.02 Å, in r²SCAN in a supercell of 192 atoms. HSE06's and PBEsol's are those, plus the method's own difference from r²SCAN in 72 atoms. Each supercell has one k-point, away from Γ, and a cutoff of 420 eV. The dipoles' long-range part has VASP's Born charges in PBEsol, and the electronic permittivity in r²SCAN from our DFT code. It's multiplied by 1.09 in HSE06 and 0.88 in PBEsol, as fitted to their distant force constants.", "Its third- and fourth-order constants were fitted to the forces in small, randomly shaken supercells, in r²SCAN and in PBEsol. HSE06 has no fit of its own. It takes r²SCAN's, with the third order multiplied by 0.94, the ratio of the two methods' cubic forces in one shaken supercell.", "The conductivity is the lattice's alone, with three-phonon, four-phonon and natural isotope scattering, and is a mean over directions unless one is named. Relaxation times were summed over a mesh of 10,625 wavevectors, except in the three lowest branches, which our own script summed over 6,000 distinct ones that crowd towards Γ. There the three- and four-phonon rates are interpolated, with the three-phonon ones near Γ calculated on meshes two and four times as fine. For longer waves than were calculated, both are taken to fall as the square of the frequency. What the full solution of the Boltzmann equation adds to the relaxation times' result was taken from a mesh of 2,025 wavevectors, and the tunnelling between branches was added."], "known_error": "This method missed our pass mark against measurements at 300 K. For 11 impurities that give few free carriers, r²SCAN's added thermal resistivity is typically off by a factor of 1.6, either way, where the mark was 1.5. The worst three are off by 2.5 to 3, and the conductivity itself typically by 22%. Of 21 pairs of their samples that differ clearly, 15 are in the right order. A twelfth impurity gave no result. No oxide is in that check. It's much worse for dopants that give free carriers. For five in Si, 3C-SiC and GaN, the measured added resistivity is typically four times r²SCAN's, and can be far more, probably because the carriers' own scattering is left out. So these values aren't those of a crystal with that many free carriers. The change in the force constants is cut off beyond the nearest atoms, in every method alike. Against r²SCAN's own forces for a frozen sound wave, on ten dopants, that put the bonds' part of the scattering off by about 10% in the middle of the acoustic band, and by a typical factor of 1.5 (2.7 at worst) at the lowest frequencies tested, either way. Against published calculations of 12 defects, r²SCAN's added resistivity is within 40% for nine. For three shallow dopants it's about two to four times smaller than theirs, which we haven't explained."}, "results": {"r²SCAN": {"mean_conductivity_at_300_K_without_free_carriers_W_per_m_K": {"pure": 45.6, "1e17 per cm³": 45.4, "1e18 per cm³": 44.0, "1e19 per cm³": 37.4, "1e20 per cm³": 22.5, "1e21 per cm³": 7.36}, "defects_per_cm3_that_lower_it_by": {"a tenth": 3.9e+18, "half": 9.6e+19}, "with_1e20_defects_per_cm3": {"fall_at_300_K_percent": 51, "added_thermal_resistivity_at_300_K_m_K_per_kW": 23, "conductivity_at_300_K_with_part_of_the_scattering_W_per_m_K": {"the change of mass alone": 27.8, "the change of the bonds alone": 25.6}, "other_conductivities_W_per_m_K": {"across c, at 300 K": {"pure": 44.1, "with_defects": 21.6}, "along c, at 300 K": {"pure": 48.6, "with_defects": 24.2}, "at 200 K": {"pure": 77.9, "with_defects": 29.7}, "at 400 K": {"pure": 31.5, "with_defects": 17.9}, "at 600 K": {"pure": 18.9, "with_defects": 12.5}, "with boundaries that limit free paths to 20 nm, at 300 K": {"pure": 11.0, "with_defects": 8.83}, "with boundaries that limit free paths to 100 nm, at 300 K": {"pure": 22.2, "with_defects": 14.5}, "with boundaries that limit free paths to 1000 nm, at 300 K": {"pure": 36.3, "with_defects": 18.9}}, "below_which_half_of_the_heat_is_carried_by_relaxation_times_at_300_K": {"frequency_THz": {"pure": 2.4}, "free_path_nm": {"pure": 98}}, "mean_scattering_rates_of_phonons_at_300_K_per_ns": {"1.5 THz": {"by_the_defects": 290, "by_their_mass_alone": 14, "by_their_bonds_alone": 39, "in_the_pure_crystal": 14}, "2 THz": {"by_the_defects": 64, "by_their_mass_alone": 110, "by_their_bonds_alone": 150, "in_the_pure_crystal": 22}, "3 THz": {"by_the_defects": 53, "by_their_mass_alone": 29, "by_their_bonds_alone": 52, "in_the_pure_crystal": 72}, "4 THz": {"by_the_defects": 46, "by_their_mass_alone": 27, "by_their_bonds_alone": 34, "in_the_pure_crystal": 120}}}, "lowest_resonance": {"frequency_THz": 1.4}, "the_guest's_neighbours": [{"to": "3 O", "distance_Å": 2.21, "stretching_constant_eV_per_Å2": 9.3}, {"to": "1 O", "distance_Å": 2.24, "stretching_constant_eV_per_Å2": 7.9}], "Zn's_neighbours_in_the_pure_crystal": [{"to": "3 O", "distance_Å": 1.97, "stretching_constant_eV_per_Å2": 6.0}, {"to": "1 O", "distance_Å": 1.98, "stretching_constant_eV_per_Å2": 5.6}], "principal_stiffnesses_against_moving_that_atom_alone_eV_per_Å2": {"Bi": [16.6, 18.0, 18.0], "Zn in the pure crystal": [10.8, 11.5, 11.5]}}, "HSE06": {"mean_conductivity_at_300_K_without_free_carriers_W_per_m_K": {"pure": 51.5, "1e17 per cm³": 51.3, "1e18 per cm³": 49.2, "1e19 per cm³": 40.7, "1e20 per cm³": 23.8, "1e21 per cm³": 7.83}, "defects_per_cm3_that_lower_it_by": {"a tenth": 2.8e+18, "half": 7.9e+19}, "with_1e20_defects_per_cm3": {"fall_at_300_K_percent": 54, "added_thermal_resistivity_at_300_K_m_K_per_kW": 23, "conductivity_at_300_K_with_part_of_the_scattering_W_per_m_K": {"the change of mass alone": 30.3, "the change of the bonds alone": 26.7}, "other_conductivities_W_per_m_K": {"across c, at 300 K": {"pure": 50.4, "with_defects": 23.2}, "along c, at 300 K": {"pure": 53.7, "with_defects": 24.9}, "at 200 K": {"pure": 88.8, "with_defects": 31.6}, "at 400 K": {"pure": 35.4, "with_defects": 18.9}, "at 600 K": {"pure": 21.1, "with_defects": 13.3}, "with boundaries that limit free paths to 20 nm, at 300 K": {"pure": 11.0, "with_defects": 8.8}, "with boundaries that limit free paths to 100 nm, at 300 K": {"pure": 22.6, "with_defects": 14.5}, "with boundaries that limit free paths to 1000 nm, at 300 K": {"pure": 39.1, "with_defects": 19.2}}, "below_which_half_of_the_heat_is_carried_by_relaxation_times_at_300_K": {"frequency_THz": {"pure": 2.3}, "free_path_nm": {"pure": 140}}, "mean_scattering_rates_of_phonons_at_300_K_per_ns": {"1.5 THz": {"by_the_defects": 340, "by_their_mass_alone": 11, "by_their_bonds_alone": 49, "in_the_pure_crystal": 11}, "2 THz": {"by_the_defects": 72, "by_their_mass_alone": 91, "by_their_bonds_alone": 180, "in_the_pure_crystal": 18}, "3 THz": {"by_the_defects": 48, "by_their_mass_alone": 33, "by_their_bonds_alone": 51, "in_the_pure_crystal": 66}, "4 THz": {"by_the_defects": 50, "by_their_mass_alone": 30, "by_their_bonds_alone": 40, "in_the_pure_crystal": 130}}}, "lowest_resonance": {"frequency_THz": 1.4}, "the_guest's_neighbours": [{"to": "3 O", "distance_Å": 2.19, "stretching_constant_eV_per_Å2": 9.9}, {"to": "1 O", "distance_Å": 2.24, "stretching_constant_eV_per_Å2": 7.3}], "Zn's_neighbours_in_the_pure_crystal": [{"to": "3 O", "distance_Å": 1.98, "stretching_constant_eV_per_Å2": 5.6}, {"to": "1 O", "distance_Å": 1.99, "stretching_constant_eV_per_Å2": 5.2}], "principal_stiffnesses_against_moving_that_atom_alone_eV_per_Å2": {"Bi": [16.9, 18.6, 18.6], "Zn in the pure crystal": [10.6, 11.4, 11.4]}}, "PBEsol": {"mean_conductivity_at_300_K_without_free_carriers_W_per_m_K": {"pure": 44.0, "1e17 per cm³": 43.8, "1e18 per cm³": 42.4, "1e19 per cm³": 36.0, "1e20 per cm³": 21.9, "1e21 per cm³": 7.46}, "defects_per_cm3_that_lower_it_by": {"a tenth": 3.9e+18, "half": 9.9e+19}, "with_1e20_defects_per_cm3": {"fall_at_300_K_percent": 50, "added_thermal_resistivity_at_300_K_m_K_per_kW": 23, "conductivity_at_300_K_with_part_of_the_scattering_W_per_m_K": {"the change of mass alone": 26.7, "the change of the bonds alone": 26.0}, "other_conductivities_W_per_m_K": {"across c, at 300 K": {"pure": 42.8, "with_defects": 21.2}, "along c, at 300 K": {"pure": 46.3, "with_defects": 23.4}, "at 200 K": {"pure": 75.2, "with_defects": 29.3}, "at 400 K": {"pure": 30.4, "with_defects": 17.3}, "at 600 K": {"pure": 17.9, "with_defects": 12.0}, "with boundaries that limit free paths to 20 nm, at 300 K": {"pure": 10.4, "with_defects": 8.31}, "with boundaries that limit free paths to 100 nm, at 300 K": {"pure": 20.8, "with_defects": 13.7}, "with boundaries that limit free paths to 1000 nm, at 300 K": {"pure": 34.5, "with_defects": 18.2}}, "below_which_half_of_the_heat_is_carried_by_relaxation_times_at_300_K": {"frequency_THz": {"pure": 2.2}, "free_path_nm": {"pure": 110}}, "mean_scattering_rates_of_phonons_at_300_K_per_ns": {"1.5 THz": {"by_the_defects": 280, "by_their_mass_alone": 16, "by_their_bonds_alone": 26, "in_the_pure_crystal": 13}, "2 THz": {"by_the_defects": 61, "by_their_mass_alone": 120, "by_their_bonds_alone": 120, "in_the_pure_crystal": 22}, "3 THz": {"by_the_defects": 52, "by_their_mass_alone": 28, "by_their_bonds_alone": 48, "in_the_pure_crystal": 77}, "4 THz": {"by_the_defects": 41, "by_their_mass_alone": 24, "by_their_bonds_alone": 29, "in_the_pure_crystal": 120}}}, "lowest_resonance": {"frequency_THz": 1.4}, "the_guest's_neighbours": [{"to": "3 O", "distance_Å": 2.2, "stretching_constant_eV_per_Å2": 9.5}, {"to": "1 O", "distance_Å": 2.24, "stretching_constant_eV_per_Å2": 7.4}], "Zn's_neighbours_in_the_pure_crystal": [{"to": "4 O", "distance_Å": 1.97, "stretching_constant_eV_per_Å2": 5.6}], "principal_stiffnesses_against_moving_that_atom_alone_eV_per_Å2": {"Bi": [16.1, 17.2, 17.2], "Zn in the pure crystal": [10.4, 10.9, 10.9]}}}, "agreement": "At 300 K, 1e20 of these defects per cm³ lower the mean conductivity by 51% in r²SCAN, 54% in HSE06 and 50% in PBEsol. So the methods agree closely on the added resistivity, whose largest value is 1.01 times the smallest. Beside that of the Zn that it replaces, the guest's mean stiffness is 56% higher in r²SCAN, 61% higher in HSE06 and 57% higher in PBEsol. In every method the changes of mass and of the bonds scatter about equally. The lowest resonance is at 1.4 THz in r²SCAN, 1.4 THz in HSE06 and 1.4 THz in PBEsol.", "structure": {"host": {"cell_in_Å": {"r²SCAN": {"a": 3.241, "c": 5.22}, "HSE06": {"a": 3.255, "c": 5.244}, "PBEsol": {"a": 3.236, "c": 5.225}}, "sites_in_r²SCAN": [["Zn", "2b", 0.3333, 0.6667, -0.0003], ["O", "2b", 0.3333, 0.6667, 0.3793]], "starting_structure": "a measured one from the Crystallography Open Database"}, "the_guest's_place_in_r²SCAN_as_fractions_of_the_cell": [0.332, 0.666, 0.0], "nearby_atoms_in_r²SCAN_in_Å_from_the_guest_with_x_along_a_and_y_in_the_plane_of_a_and_b": [["Bi", 0.0, 0.0, 0.0], ["O", 1.81, -1.04, -0.72], ["O", 0.0, 2.09, -0.72], ["O", -1.81, -1.04, -0.72], ["O", 0.0, 0.0, 2.24], ["O", 0.0, 0.0, -3.17], ["Zn", 1.69, -0.97, 2.72], ["Zn", -1.67, 2.89, 0.01], ["Zn", 0.0, 1.95, 2.72], ["Zn", 1.67, -2.89, 0.01], ["Zn", -3.34, 0.01, 0.01], ["Zn", -1.68, -0.97, 2.72], ["Zn", -1.66, -2.89, 0.01], ["Zn", 1.68, -0.97, -2.73], ["Zn", 0.0, 1.94, -2.73], ["Zn", 3.35, 0.01, 0.01], ["Zn", 1.68, 2.89, 0.01], ["Zn", -1.68, -0.97, -2.73]]}, "notes": {"on all the methods": ["These values are for this defect alone, spread at random, with no clusters or precipitates. The higher concentrations may be far more than the crystal can dissolve.", "A charged defect comes with free carriers or with other defects that balance its charge, and their own scattering is left out, as is any heat that carriers conduct. For a shallow dopant, the free carriers can scatter more than the dopant does.", "The charge's pull on the ions is included only within the supercell. In 16 tests in r²SCAN, carrying it on to 11 Å by Coulomb's law typically raised the added resistivity by about 10% (from −4 to +21%), so it's probably a little low here, unless other charges screen that pull. The rates at the lowest frequencies typically rose by half, and at most nearly threefold, while some others fell. In 56 more tests it moved the lowest resonance by over 10% in about a tenth, and at most by a factor of two.", "Spin–orbit coupling is left out.", "In r²SCAN, the added resistivity at 1e20 per cm³ changes by 3.9% without the finest mesh of wavevectors, by relaxation times, and by 0.96% if the second neighbours' own force constants come from the strain alone.", "The pure crystal's own force constants and scattering rates were calculated once beforehand, in 715 core-hours, which the runs below leave out.", "VASP prints its BRMIX warning once in a charged cell's first, rough run, since that starts from neutral atoms' density. That one is harmless."]}, "run_times": ["r²SCAN relaxation in VASP, 3 runs (72 to 192 atoms): 724 to 2,271 s each on 32 vCPUs (AMD EPYC).", "r²SCAN relaxation in VASP (72 atoms): 321 s on 16 vCPUs (AMD EPYC).", "r²SCAN force constants in VASP, 2 runs (72 atoms): 1,892 to 2,409 s each on 16 vCPUs (AMD EPYC).", "the change in the force constants, and the supercell's stability, 8 runs: 2 to 3 s each on 4 vCPUs (AMD EPYC).", "r²SCAN force constants in VASP, 3 runs (192 atoms): 3,057 to 3,285 s each on 32 vCPUs (AMD EPYC, Intel Xeon).", "the T-matrix, and the Boltzmann equation in phono3py, 3 runs: 239 to 300 s each on 16 vCPUs (AMD EPYC, Intel Xeon).", "the scattering's phase shifts, for any resonances, 3 runs: 78 to 87 s each on 16 vCPUs (Intel Xeon).", "HSE06 relaxation in VASP (72 atoms): 1,289 s on 32 vCPUs (AMD EPYC).", "HSE06 force constants in VASP, 3 runs (72 atoms): 1,718 to 3,276 s each on 32 vCPUs (AMD EPYC, Intel Xeon).", "PBEsol relaxation in VASP (72 atoms): 257 s on 16 vCPUs (AMD EPYC).", "PBEsol force constants in VASP (72 atoms): 924 s on 16 vCPUs (Intel Xeon)."]}